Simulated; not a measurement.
{"formula": "Sc5Si3", "space_group": "P6_3/mcm", "property": "dilute substitutional solute", "of": {"solute": "Mn"}, "method": {"name": "r²SCAN supercell, relaxed in a fixed cell and corrected for its strain", "program": "dft", "known_error": "In pure non-magnetic metals, plain r²SCAN missed 22 measured heats of solution by 0.13 eV on average and up to 0.5, 32 changes of volume by 0.6 Å³ and up to 3.8, with transition metals' the worst, and 18 bindings with a vacancy by 0.07 eV and up to 0.2, and all three heats at saturation were 0.3 to 0.7 eV too high; no compound was checked."}, "notes": ["One atom of Mn took the place of one of Si or Sc in a supercell of 48 atoms that repeats every 9.8 Å, and the atoms were relaxed in the fixed cell. Each of three unlike sites was calculated.", "An element's sites are numbered in the order in which the structure lists them."], "caution": "The crystal's structure or ground state is in some doubt; see the notes after the results.", "structure": {"cell": {"a": 7.889, "c": 5.833}, "sites": [["Sc", "4d", "1/3", "2/3", 0], ["Sc", "6g", 0.2421, 0, 0.25], ["Si", "6g", 0.6058, 0, 0.25]], "relaxed_in": "r²SCAN", "starting_structure": "a calculated one from the Materials Project"}, "values": {"replaces": "Si", "heat_of_solution_from_its_element_eV": 0.46, "chemical_potential_of_the_replaced_atom_for_that_heat_from_its_element_eV": -2.16, "heat_of_solution_at_saturation_eV": 0.67, "change_of_volume_Å3_per_solute_atom": 4.1, "solute_moment_μB": 3.5}, "ground_state": {"method": "r²SCAN", "program": "dft", "energy_above_hull_meV_per_atom": 0, "magnetic_order": "none"}, "notes_on_the_results": {"notes": ["Its heat of solution on Si is 0.46 eV, counted from antiferromagnetic δ-Mn (space group Im-3m, lower in r²SCAN than its usual form). That is for the growth of the host that favours the solute most, with a chemical potential, counted from the element at 0 K, of −2.16 eV for Si, in equilibrium with elemental Sc. The heat would be 0.50 eV on Sc1 and 0.68 eV on Sc2, in the growth that favours each. So those differences needn't be site preferences. The Mn prefers the site of Si to that of Sc1 by 0.67 eV where the host is grown poorest in Si, and the site of Sc1 to that of Si by 1.01 eV where it is poorest in Sc. At saturation the heat on Si is 0.67 eV, with chemical potentials, counted from the elements at 0 K, of −0.21 eV for Mn and −2.16 eV for Si, in equilibrium with elemental Sc and solid ScMn₂ (structure by analogy). That heat depends on how stable solid ScMn₂ really is, for which only a predicted structure was used. The higher the heat at saturation, the less dissolves.", "With the Mn on Si, relaxing moves the nearest atoms: 9 Sc by between 0.04 Å inwards and 0.13 Å outwards. The Mn ends 0.24 Å off the site, and as nearest neighbours has 9 Sc at 2.78 to 3.39 Å and 2 Si at 2.83 to 3.37 Å. By the cell's stress and the host's bulk modulus, each atom of Mn would swell the crystal by 4.1 Å³, or 21% of a mean atom's volume. The Mn has a moment of 3.52 μB. A real solute's may fluctuate or be screened, which this calculation can't show, and its size and heat depend on it. The cell has a net moment of 0.16 μB, along the solute's. The host's largest moments, up to 0.22 μB, are on 2 Sc at 2.7 Å and 1 Sc at 2.9 Å from the solute's site.", "On Sc1 the Mn would change the volume by −8.0 Å³, has a moment of 3.89 μB, and has 6 Si at 2.78 Å and 8 Sc at 2.85 to 3.35 Å. On Sc2 it would change the volume by −5.5 Å³, has a moment of 3.99 μB, and has 5 Si at 2.63 to 3.23 Å.", "No site between the atoms was calculated. Each cell was relaxed again after the Mn had been pushed 0.3 Å off its place, so that no symmetry could hold it. That gained no more than 0.02 eV. A lower form may still have been missed. Zero-point motion and the entropy of vibrations are left out.", "The remaining notes are on the crystal's structure and ground state.", "Learned potentials relaxed some other structures of this formula and put them higher, and DFT didn't calculate them, so one may still be lower."]}, "run_times": {"this_property": ["Choice of a supercell: 2 s on 16 vCPUs (AMD EPYC).", "r²SCAN single point (16 atoms, 525 k-points): 16 min on 4 vCPUs (AMD EPYC 7R43).", "r²SCAN single point, 8 runs: from 47 s (48 atoms, 3×3×3 k-mesh, spin-polarised) to 4.8 min (48 atoms, 175 k-points, spin-polarised) on 16 vCPUs (AMD EPYC), summing to 16 min.", "r²SCAN relaxation in a fixed cell, 12 runs (48 atoms, 3×3×3 k-mesh): from 19 s (4 steps) to 2.8 min (spin-polarised, 6 steps) on 16 vCPUs (AMD EPYC), summing to 17 min.", "Together these used 10 vCPU-hours.", "Its runs, timed or not, include those on the perfect crystal, but not any shared ones behind its elements' energies and its competing phases."]}}